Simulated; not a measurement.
{"formula": "Ba3P2S8", "space_group": "P-3m1", "property": "Raman spectrum", "method": {"name": "harmonic modes at Γ, from force constants by displacements in r²SCAN+rVV10, and Born charges and Raman tensors by perturbation theory in r²SCAN, with Placzek's formula for a powder's areas at 532 nm and 300 K, off resonance", "program": "The DFT code, with our own scripts for the modes, their symmetries and their areas", "known_error": "In our tests on 40 insulators, half of 110 measured Raman lines were met within 1.4%, and nine in ten within 7%; none of those crystals had an imaginary mode at Γ."}, "notes": ["Strongest means of largest area. Widths aren't calculated, and a narrow line may stand taller.", "Only a few kinds of bond are examined in naming a mode's motion, so it may also stretch others.", "The remaining notes are on the crystal's structure and ground state.", "The gap in r²SCAN+rVV10 is typically 20 to 30% too narrow, by our tests."], "caution": "Some of these results are doubtful; see the notes after them.", "structure": {"cell": {"a": 6.623, "c": 8.668}, "sites": [["Ba", "1a", 0, 0, 0], ["Ba", "2d", "1/3", "2/3", 0.3688], ["P", "2d", "1/3", "2/3", 0.7828], ["S", "2d", "1/3", "2/3", 0.0149], ["S", "6i", 0.1689, 0.8311, 0.692]], "relaxed_in": "r²SCAN+rVV10", "starting_structure": "a calculated one from the Materials Project"}, "values": {"lines_allowed_by_symmetry": 11, "strongest_line_cm-1": null, "strongest_line_percent_of_area": null, "strongest_line_efficiency_1e-9_per_cm_per_sr": null, "total_efficiency_1e-9_per_cm_per_sr": null, "lines": [{"frequency_cm-1": 65, "symmetry": "Eg", "area_percent_of_strongest": null, "kinetic_energy_and_motion": "Ba 70%, S 24%"}, {"frequency_cm-1": 83, "symmetry": "A1g", "area_percent_of_strongest": null, "kinetic_energy_and_motion": "Ba 87%"}, {"frequency_cm-1": 97, "symmetry": "Eg", "area_percent_of_strongest": null, "kinetic_energy_and_motion": "S 73%, Ba 19%"}, {"frequency_cm-1": 106, "symmetry": "Eg", "area_percent_of_strongest": null, "kinetic_energy_and_motion": "S 82%; turns PS₄ groups"}, {"frequency_cm-1": 145, "symmetry": "A1g", "area_percent_of_strongest": null, "kinetic_energy_and_motion": "S 70%, P 17%; shifts PS₄ groups"}, {"frequency_cm-1": 196, "symmetry": "Eg", "area_percent_of_strongest": null, "kinetic_energy_and_motion": "S 98%; bends PS₄ groups"}, {"frequency_cm-1": 260, "symmetry": "Eg", "area_percent_of_strongest": null, "kinetic_energy_and_motion": "S 86%; bends PS₄ groups"}, {"frequency_cm-1": 304, "symmetry": "A1g", "area_percent_of_strongest": null, "kinetic_energy_and_motion": "S 85%; bends PS₄ groups"}, {"frequency_cm-1": 445, "symmetry": "A1g", "area_percent_of_strongest": null, "kinetic_energy_and_motion": "S 100%; stretches P–S symmetrically"}, {"frequency_cm-1": 548, "symmetry": "Eg", "area_percent_of_strongest": null, "kinetic_energy_and_motion": "P 62%, S 38%; stretches P–S antisymmetrically"}, {"frequency_cm-1": 598, "symmetry": "A1g", "area_percent_of_strongest": null, "kinetic_energy_and_motion": "P 64%, S 35%; stretches P–S antisymmetrically"}], "optical_modes_by_where_symmetry_allows_them": {"Raman": "5A1g + 6Eg", "infrared": "5A2u + 6Eu", "neither Raman nor infrared": "A1u + A2g"}, "mean_electronic_permittivity": 4.83}, "ground_state": {"method": "r²SCAN+rVV10", "program": "dft", "energy_above_hull_meV_per_atom": 0, "magnetic_order": "none"}, "notes_on_the_results": {"notes": ["By the unsettled areas, the line of largest area, at 445 cm⁻¹ and of symmetry A1g, has an efficiency of 902 × 10⁻⁹ per cm and steradian, and 42% of the area of all the lines. Together, they have 2127 × 10⁻⁹ per cm and steradian.", "No strongest line or area counts as a value, since the structure is unstable as calculated.", "In the vibration at 445 cm⁻¹, with the largest move of an atom taken as 0.1 Å, the first-order changes of length include +0.09 to +0.10 Å for P–S (2.01 to 2.04 Å long) and −0.10 to +0.03 Å for Ba–S (3.07 to 3.38 Å long, and changing most at 3.07).", "For the three strongest lines by the unsettled areas, the sites with at least 15% of the kinetic energy are: S2 (72%) and S1 (28%) in the A1g line at 445 cm⁻¹; S2 (79%) in the Eg line at 260 cm⁻¹; S2 (73%) and S1 (25%) in the Eg line at 196 cm⁻¹. An element's sites are numbered in the structure's order.", "With a least direct gap of only 2.29 eV in r²SCAN+rVV10, the Raman strengths are rough, and in our test a gap of 1.2 eV gave ZnO the wrong strongest line. They grow fast as a gap narrows, so any error in the gap shows in them, and a laser of 2.33 eV that is near the real gap, or above it, gives other strengths, by resonance.", "An imaginary frequency means that in r²SCAN+rVV10 the crystal would distort along that vibration. Moving the atoms along the vibration at 37i cm⁻¹ would lower the space group to Cm or C2, or further, depending on how its components are combined.", "An imaginary mode, Eu at 37i cm⁻¹, isn't Raman-active, and so isn't among the lines.", "Its harmonic spectrum, by frozen waves, has a mode of 41i cm⁻¹ at A, so the crystal may distort at 0 K, and all of this is for the undistorted structure."]}, "run_times": {"this_property": ["r²SCAN+rVV10 finite-difference Γ-point phonons with their ground state (13 atoms, 48 k-points): 49 s on 16 vCPUs (AMD EPYC).", "r²SCAN DFPT permittivity and Born charges with their ground state (13 atoms, 48 k-points, further k-points of its own for the field's response): 20 s on 16 vCPUs (AMD EPYC).", "r²SCAN DFPT Raman tensors and χ⁽²⁾ with their ground state (13 atoms, 48 k-points, 245-point k-mesh for the density and further k-points of its own for the field's response): 2.4 min on 16 vCPUs (AMD EPYC).", "Together these used 57 vCPU-minutes."]}}